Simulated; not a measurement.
{"formula": "VOF3", "space_group": "P2_1/c", "property": "one free layer's structure and bands, and the energy to peel it off the crystal", "method": {"name": "r²SCAN+rVV10, with HSE06 for the gap that is marked so", "program": "dft", "known_error": "In our tests its exfoliation energies lay within the wide scatter of measurements for three crystals and 35% under the one measurement for a fourth, the gaps of 11 monolayers were on average a fifth narrower than tunnelling spectra give on a substrate (which itself narrows them), and the ionisation energies of three dichalcogenides were within 0.15 eV of the usual values on a substrate, so that with the narrow gaps their affinities came out 0.4 to 0.6 eV too large, while wide-gap BN's ionisation energy was 1.5 eV too small. Those tests were all without HSE06."}, "notes": ["X lies along the layer's a, and Y along its b.", "The layer's values leave out spin–orbit coupling.", "The shortest contact between the crystal's layers is F–F.", "The layer was relaxed with about 14 Å of vacuum between its images, keeping its symmetry, and wasn't tested for distortions or unstable vibrations. Its cell is converged to about 0.3% by its stress, with any steps made between relaxations in fixed cells.", "The space group and the ground state are the bulk crystal's, as are the sizes of the errors in the later notes, though their warnings about the method hold for the layer too.", "The remaining notes are on the crystal's structure and ground state.", "A crystal with this formula and space group has been made, but this one began from another, predicted structure, and needn't have the same arrangement of atoms.", "In our tests on thirteen oxides of pentavalent V, the gap in r²SCAN was from 13% narrower than the measured one to 30% wider, and more often wider."], "caution": "Some of these results are doubtful; see the notes after them.", "values": {"exfoliation_energy_meV_per_Å2": 14.6, "exfoliation_energy_meV_per_atom": 30, "layer_band_gap_eV": 3.16, "layer_gap_is_direct": false, "layer_least_direct_gap_eV": 3.29, "layer_valence_top_at": "Γ", "layer_conduction_bottom_at": "X", "layer_band_gap_hse06_eV": 4.47, "layer_ionisation_energy_eV": 10.01, "layer_electron_affinity_eV": 6.85, "layer_magnetic_order": "none", "layer_thickness_between_outermost_nuclei_Å": 4.07, "layer_strain_when_freed_percent": {"least": -0.9, "greatest": 1.4}, "layer_spacing_in_the_crystal_Å": 5.73, "shortest_contact_between_layers_Å": 2.72}, "structure": {"free_layer": {"layer_group_in_its_standard_setting": "p2_111", "cell": {"a": 4.505, "b": 4.575, "gamma": 90.0}, "columns": ["element", "x", "y", "height_Å"], "atoms": [["V", 0.7714, 0.0628, -0.844], ["V", 0.2286, 0.5628, 0.844], ["O", 0.0248, 0.8184, -0.645], ["O", 0.9752, 0.3184, 0.645], ["F", 0.5398, 0.9216, -2.034], ["F", 0.9384, 0.3088, -1.913], ["F", 0.4699, 0.4277, -0.535], ["F", 0.5301, 0.9277, 0.535], ["F", 0.0616, 0.8088, 1.913], ["F", 0.4602, 0.4216, 2.034]], "relaxed_in": "r²SCAN+rVV10"}, "bulk_crystal": {"cell": {"a": 4.445, "b": 4.615, "c": 12.295, "beta": 111.15}, "sites": [["V", "4e", 0.1979, 0.2038, 0.1772], ["O", "4e", 0.4583, 0.5513, 0.694], ["F", "4e", 0.067, 0.0791, 0.2975], ["F", "4e", 0.1521, 0.578, 0.4256], ["F", "4e", 0.2897, 0.0632, 0.584]], "relaxed_in": "r²SCAN+rVV10", "starting_structure": "a calculated one from the Materials Project"}}, "ground_state": {"method": "r²SCAN+rVV10", "program": "dft", "energy_above_hull_meV_per_atom": 33, "magnetic_order": "none"}, "notes_on_the_results": {"notes": ["Where the edges lie is less sure than the gap, since other valleys may come close.", "In HSE06, by the DFT code, at the same positions and without spin–orbit coupling, the layer's gap is 4.47 eV, indirect by 0.18 eV. The crystal's gap in HSE06 is 4.47 eV.", "The remaining notes are on the crystal's structure and ground state.", "The crystal lies 33 meV per atom above another structure of this formula, one from our own calculations in space group P2_1/c too but with its atoms arranged differently."]}, "run_times": {"this_property": ["r²SCAN+rVV10 single point, 3 runs: from 8 s (10 atoms, 25 k-points, cell with vacuum) to 12 s (20 atoms, 75 k-points) on 4 vCPUs (AMD EPYC), summing to 30 s.", "r²SCAN+rVV10 single point, 9 runs (20 atoms, 75 k-points): 5 to 9 s each on 16 vCPUs (AMD EPYC), summing to 63 s.", "r²SCAN+rVV10 relaxation in a fixed cell, 4 runs (10 atoms, 25 k-points, cell with vacuum): from 7 s (6 steps) to 11 s (7 steps) on 16 vCPUs (AMD EPYC), summing to 35 s.", "r²SCAN+rVV10 single point with band energies (10 atoms, 25 k-points, bands at 62 k-points, cell with vacuum): 11 s on 16 vCPUs (AMD EPYC).", "r²SCAN+rVV10 single point with band energies (10 atoms, 25 k-points, bands at 31 k-points, cell with vacuum): 19 s on 4 vCPUs (AMD EPYC).", "HSE06 single point with band energies, 2 runs: 13 s (20 atoms, 30 k-points, bands at 3 k-points) and 19 s (10 atoms, 18 k-points, bands at 4 k-points, cell with vacuum) on 16 vCPUs (AMD EPYC).", "Together these used 41 vCPU-minutes."]}}